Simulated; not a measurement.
{"formula": "Cs2BrF", "space_group": "P4/nmm", "property": "band gap", "method": {"name": "HSE06, without phonons or spin–orbit coupling, but for the values that name the coupling", "program": "dft"}, "notes": ["The change that spin–orbit coupling makes to the gap is from HSE06 made self-consistent with it."], "structure": {"origin_choice": 2, "cell": {"a": 5.341, "c": 10.458}, "sites": [["Cs", "2a", 0.75, 0.25, 0], ["Cs", "2c", 0.25, 0.25, 0.3538], ["Br", "2c", 0.25, 0.25, 0.7052], ["F", "2c", 0.25, 0.25, 0.0967]], "relaxed_in": "r²SCAN+rVV10", "starting_structure": "a calculated one from the Alexandria database"}, "values": {"band_gap_eV": 5.45, "gap_type": "direct", "valence_top_at": "Γ", "conduction_bottom_at": "Γ", "least_direct_gap_eV": 5.45, "band_gap_with_spin_orbit_eV": 5.27, "least_direct_gap_with_spin_orbit_eV": 5.27}, "ground_state": {"method": "r²SCAN+rVV10", "program": "dft", "energy_above_hull_meV_per_atom": 46, "band_gap_eV": 4.75, "magnetic_order": "none"}, "notes_on_the_results": {"on_the_method": {"known_error": "In our tests on ten ionic halides to which it gave 4 to 6 eV, HSE06 was 1.1 to 2.6 eV narrower than the measured band gap."}}, "run_times": {"this_property": ["HSE06 single point with band energies (8 atoms, 18 k-points, bands at 4 k-points): 10 s on 16 vCPUs (Intel Xeon).", "r²SCAN+SOC single point with band energies (8 atoms, 18 k-points, with a search for the band edges over many further k-points): 5 s on 16 vCPUs (AMD EPYC).", "HSE06+SOC single point with band energies (8 atoms, 18 k-points, bands at 1 k-point): 46 s on 16 vCPUs (Intel Xeon).", "r²SCAN single point, 2 runs (8 atoms): 6 s (36 k-points) and 9 s (128 k-points) on 4 vCPUs (Intel Xeon).", "r²SCAN single point with band energies, 2 runs (8 atoms, 36 k-points): 7 s (bands at 12 k-points) and 10 s (bands at 43 k-points) on 4 vCPUs (Intel Xeon).", "Together these used 18 vCPU-minutes."]}}